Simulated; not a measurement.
{"formula": "BiBrCl2", "space_group": "Cm", "property": "effective masses", "method": {"name": "r²SCAN+rVV10 without spin–orbit coupling or phonons, as the bare bands' conductivity masses, averaged over each edge's carriers at 300 K", "program": "The DFT code and BoltzTraP2 26.3.1", "known_error": "Without spin–orbit coupling, masses in compounds of Tl, Pb, Bi, Po or At can be far off, and in our tests on two lead chalcogenides were about four times the measured ones or more."}, "notes": ["The layers lie in the ab plane.", "A carrier's mass is the harmonic mean over directions.", "The distance to the next band is the least at one k-point, among the states within 0.1 eV of the edge.", "Spin–orbit coupling on its heavy atoms can change the masses markedly.", "Coordinates of k are in the reciprocal axes of the conventional cell.", "The remaining notes are on the crystal's structure and ground state.", "Without spin–orbit coupling, the gap in r²SCAN+rVV10 of a compound of Pb, Bi or Po can be far wider than the real one, as it is in PbTe and Bi₂Te₃.", "With spin–orbit coupling a gap in r²SCAN+rVV10 is usually too narrow, so it needn't be nearer the real one than the gap without."], "structure": {"cell": {"a": 7.051, "b": 12.045, "c": 6.575, "beta": 110.81}, "sites": [["Bi", "4b", 0, 0.1662, 0], ["Br", "4b", 0.2414, 0.1674, 0.7308], ["Cl", "2a", 0.2314, 0, 0.2519], ["Cl", "2a", 0.7719, 0, 0.7472], ["Cl", "4b", 0.2542, 0.3264, 0.243]], "relaxed_in": "r²SCAN+rVV10", "starting_structure": "a guess, made by putting other elements into another crystal's structure, and relaxing or resizing it with learned potentials"}, "values": {"electron_mass_mₑ": 0.93, "electron_masses_by_direction_mₑ": {"along b": 0.61, "at 2° from a": 0.72, "at 2° from the normal to the ab plane": 6.0}, "electron_mass_within_layers_mₑ": 0.66, "electron_density_of_states_mass_mₑ": 1.2, "effective_density_of_conduction_states_at_300_K_per_cm3": 3.5e+19, "conduction_bottom_at": "zone-boundary point k = (0, 0, 0.5)", "distance_to_the_next_conduction_band_eV": 0.72, "hole_mass_mₑ": 1.9, "hole_masses_by_direction_mₑ": {"at 14° from [10−1]": 1.3, "at 10° from [101]": 2.0, "along b": 3.2}, "hole_mass_within_layers_mₑ": 2.1, "hole_density_of_states_mass_mₑ": 3.1, "effective_density_of_valence_states_at_300_K_per_cm3": 1.4e+20, "valence_top_at": "near k = (0.25, 0, 0.16)", "distance_to_the_next_valence_band_eV": 0.05}, "ground_state": {"method": "r²SCAN+rVV10", "program": "dft", "energy_above_hull_meV_per_atom": 23, "magnetic_order": "none"}, "notes_on_the_results": {"notes": ["The remaining notes are on the crystal's structure and ground state.", "An estimate puts this formula's other structure higher. It rests on a stored DFT result in the DFT code's r²SCAN+D4, shifted by a fit to the scale of the DFT code's r²SCAN+rVV10. Only the shift depends on a structure that a learned potential relaxed."]}, "run_times": {"this_property": ["r²SCAN+rVV10 single point with band energies, 5 runs (8 atoms, 36 k-points): from 4 s (bands at 76 k-points) to 24 s (bands at 320 k-points) on 16 vCPUs, summing to 75 s.", "r²SCAN+rVV10 single point with band energies (8 atoms, 36 k-points, bands at 1 k-point): 11 s on 4 vCPUs (Intel Xeon).", "BoltzTraP2, band interpolation and Boltzmann transport (8 atoms, 5 bands, 577 irreducible k-points): 6 s on 4 vCPUs (AMD EPYC).", "Together these used 21 vCPU-minutes."]}}